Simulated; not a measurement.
{"formula": "TmFeO3", "space_group": "Pnma", "property": "the electronic and static permittivities, Born charges and optical vibrations at Γ", "method": {"name": "the dielectric response, starting from the crystal as relaxed in B3LYP", "program": "our DFT code", "run_in": "B3LYP", "as_run": ["Our DFT code calculated the response to a field and the vibrations at Γ by perturbation theory in B3LYP, for the relaxed crystal, in its magnetic order. The force constants come from a coarser k-mesh than usual, on which soft polar vibrations come out too soft."], "by_quantity": ["birefringence: B3LYP, of the electrons alone, at long wavelengths; in size", "refractive index: B3LYP, of the electrons alone, at long wavelengths"], "in_general": "Perturbation theory gives the electronic permittivity and, except in most magnets, the Born charges. Where it can't take the ground state's functional, another stands in. Harmonic vibrations give the ions' part. Against measurements, r²SCAN's electronic permittivity was typically 5% off (HSE06's 2%), at worst 31% high or 66% low, and the top frequency 3%. Across 120 crystals, r²SCAN's static permittivity was typically 4% off below 20, and 21% above. Our DFT code gives the electrons' response and force constants. A repeat uses VASP. Our own scripts take slopes where runs give only forces or Berry phases, impose symmetry and sum rules, find the modes, and apply Gonze and Lee's formulas.", "caveats": ["Our PAW files hold the 4f electrons of Tm in the core, as those of a trivalent ion, so its 4f moments and levels are left out unless a method treats that shell by name."]}, "notes": ["Our DFT code calculated the response to a field and the vibrations at Γ by perturbation theory in B3LYP, for the relaxed crystal, in its magnetic order. The force constants come from a coarser k-mesh than usual, on which soft polar vibrations come out too soft."], "values": {"electronic_permittivity": 5.25, "static_permittivity": 31.4, "refractive_index": 2.291, "birefringence": 0.067, "lowest_optical_vibration_at_Γ_in_cm⁻¹": 67, "highest_vibration_at_Γ_without_the_longitudinal_shift_in_cm⁻¹": 639, "highest_vibration_at_Γ_with_the_longitudinal_shift_in_cm⁻¹": 646}, "structure": {"cell": {"a": 5.584, "b": 7.653, "c": 5.252}, "sites": [["Tm", "4c", 0.0707, 0.25, 0.4787], ["Fe", "4a", 0, 0, 0], ["O", "4c", 0.4524, 0.25, 0.6229], ["O", "8d", 0.1941, 0.5631, 0.6922]], "relaxed_in": "B3LYP", "starting_structure": "a measured one from the Crystallography Open Database"}, "notes_on_the_results": {"notes": ["Electronic permittivity ε∞, with the ions held: 5.40 along a, 5.09 along b and 5.25 along c, with a mean of 5.25. Well below the gap and above the vibrations, the mean gives a refractive index of 2.291, and the birefringence is 0.067.", "Born charges in e, as means over directions: Tm +3.77, Fe +4.14, O1 −2.63 (principal values −3.23, −2.76 and −1.92), O2 −2.64 (principal values −3.45, −2.35 and −2.11).", "Static permittivity, with the ions free and the cell held: 27.4 along a, 38.0 along b and 28.9 along c, with a mean of 31.4. Of the 26.2 that the ions add to the mean, 6.02 comes from the vibration at 129 cm⁻¹ (kinetic energy 65% O, 24% Tm and 11% Fe), 3.47 from that at 221 cm⁻¹ (57% O and 39% Fe) and 3.36 from that at 232 cm⁻¹ (71% Fe and 26% O). The lowest vibration that adds 0.1 or more is at 107 cm⁻¹ (80% Tm and 18% Fe), and adds 0.26. The polar vibrations' mean frequency, weighted by what each adds and taken over inverse squares, is 190 cm⁻¹.", "Optical vibrations at Γ, without the longitudinal shift, run from 67 to 639 cm⁻¹, and number 57. The lowest one's kinetic energy is 77% Tm and 14% O, and the highest one's 100% O. With the field that a long polar wave brings, the highest frequency in any direction is 646 cm⁻¹, and that vibration's kinetic energy is 82% O and 15% Fe."]}, "run_times": {"this_calculation": ["Our DFT code, B3LYP DFPT Γ-point phonons with their ground state (20 atoms, 24 k-points, spin-polarised): 77 min on 32 vCPUs (Intel Xeon).", "Our DFT code, B3LYP single point (20 atoms, 24 k-points, spin-polarised): 97 s on 16 vCPUs (AMD EPYC).", "Our DFT code, B3LYP DFPT permittivity and Born charges with their ground state (20 atoms, 24 k-points, spin-polarised): 11 min on 32 vCPUs (AMD EPYC).", "Together these used 47 vCPU-hours."]}}